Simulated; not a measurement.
{"formula": "Ge3AsP2", "space_group": "C2/m", "property": "Seebeck coefficient against doping and temperature", "of": {"carriers": "electrons"}, "method": {"name": "Boltzmann equation at a constant relaxation time, on r²SCAN's bands with spin–orbit coupling and without rVV10", "program": "The DFT code and BoltzTraP2 26.3.1", "known_error": "In our tests on 18 doped crystals with gaps under 1 eV in r²SCAN, it missed 76 measured coefficients by 24 μV/K in the median, and nine in ten by under 100. Our checks add no k-points between the lines that a note describes, so a value can occasionally be off by several times what they show, above all where many bands cross near an edge, as in a supercell."}, "notes": ["Each mass is that of one parabolic band with as many electrons and the same conductivity or Seebeck coefficient. Those are of the electrons alone, and count the undoped crystal's own among them.", "The values without an axis are for grains of all orientations side by side. In so low a symmetry the axes are the conductivity's principal ones, which are found anew at each doping and temperature.", "While one sign of carrier conducts, the coefficient depends on how the relaxation time changes with energy, and not on its length. The second set of values has scattering in proportion to the density of states, which in doped crystals missed measurements by more, nearly always falling short, and sometimes had the wrong sign.", "Doping only moves the Fermi level in the static crystal's bands, which is crude at 10²¹ per cm³. Phonon drag and polarons are left out, and whether the crystal can be so doped or so heated isn't calculated."], "caution": "Some of these results are doubtful; see the notes after them.", "values": {"net_doping_per_cm3": [1e+18, 1e+19, 1e+20, 1e+21], "seebeck_coefficient_microvolt_per_K": {"300 K": [-472, -281, -140, -68], "600 K": [-624, -432, -254, -118], "900 K": [-281, -497, -322, -154]}, "seebeck_coefficient_with_scattering_by_density_of_states_microvolt_per_K": {"300 K": [-400, -208, -51, -29], "600 K": [-501, -310, -132, -55], "900 K": [7, -357, -202, -83]}, "seebeck_coefficient_by_axis_microvolt_per_K": {"best conducting": {"300 K": [-466, -274, -125, -75], "600 K": [-596, -401, -221, -129], "900 K": [null, -519, -339, -166]}, "second": {"300 K": [-477, -286, -147, -40], "600 K": [-641, -448, -270, -86], "900 K": [-397, -471, -284, null]}, "third": {"300 K": [-483, -293, -167, -91], "600 K": [-656, -475, -295, -137], "900 K": [-557, -500, -352, -160]}}, "conductivity_over_relaxation_time_1e18_per_ohm_m_s": {"300 K": [0.069, 0.68, 6.5, 55], "600 K": [0.062, 0.62, 6.0, 52], "900 K": [0.14, 0.57, 5.5, 49]}, "conductivity_over_relaxation_time_by_axis_1e18_per_ohm_m_s": {"best conducting": {"300 K": [0.11, 1.0, 9.6, 66], "600 K": [0.083, 0.82, 7.6, 65], "900 K": [0.16, 0.67, 6.5, 64]}, "second": {"300 K": [0.069, 0.68, 6.7, 55], "600 K": [0.067, 0.67, 6.7, 49], "900 K": [0.14, 0.64, 6.0, 44]}, "third": {"300 K": [0.031, 0.31, 3.2, 42], "600 K": [0.036, 0.35, 3.7, 42], "900 K": [0.11, 0.4, 3.9, 41]}}, "undoped_seebeck_coefficient_microvolt_per_K": {"600 K": -34, "900 K": -56}, "undoped_seebeck_coefficient_with_scattering_by_density_of_states_microvolt_per_K": {"600 K": 154, "900 K": 200}, "undoped_seebeck_coefficient_by_axis_microvolt_per_K": {"best conducting": {"600 K": 409, "900 K": 247}, "second": {"600 K": -259, "900 K": -196}, "third": {"600 K": -699, "900 K": -576}}, "undoped_conductivity_over_relaxation_time_1e18_per_ohm_m_s": {"600 K": 0.0058, "900 K": 0.13}, "undoped_conductivity_over_relaxation_time_by_axis_1e18_per_ohm_m_s": {"best conducting": {"600 K": 0.0085, "900 K": 0.18}, "second": {"600 K": 0.005, "900 K": 0.12}, "third": {"600 K": 0.004, "900 K": 0.074}}, "undoped_carriers_of_each_sign_per_cm3": {"600 K": 4.7e+16, "900 K": 1.1e+18}, "fermi_level_above_the_conduction_band_bottom_eV": {"300 K": [-0.07, -0.01, 0.08, 0.24], "600 K": [-0.22, -0.1, 0.04, 0.22], "900 K": [-0.36, -0.22, -0.04, 0.2]}, "conductivity_mass_in_electron_masses": {"300 K": [0.41, 0.41, 0.44, 0.52], "600 K": [0.46, 0.46, 0.47, 0.54], "900 K": [0.51, 0.51, 0.52, 0.57]}, "seebeck_mass_in_electron_masses": {"300 K": [0.85, 0.87, 1.2, 2.3], "600 K": [1.4, 1.4, 1.6, 2.2], "900 K": [1.8, 1.8, 1.9, 2.1]}, "highest_power_factor_over_relaxation_time_1e10_W_per_m_K2_s": {"300 K": 25, "600 K": 73, "900 K": 120}, "doping_at_that_power_factor_per_cm3": {"300 K": 8e+20, "600 K": 9e+20, "900 K": 1e+21}, "seebeck_coefficient_at_that_power_factor_microvolt_per_K": {"300 K": -77, "600 K": -122, "900 K": -154}, "with_a_coefficient_of_at_least_100_microvolt_per_K": {"highest_power_factor_over_relaxation_time_1e10_W_per_m_K2_s": {"300 K": 23}, "doping_at_that_power_factor_per_cm3": {"300 K": 4e+20}, "seebeck_coefficient_at_that_power_factor_microvolt_per_K": {"300 K": -100}}, "gap_of_these_bands_eV": 0.74}, "structure": {"cell": {"a": 15.792, "b": 3.677, "c": 9.457, "beta": 103.54}, "sites": [["Ge", "4i", 0.0686, 0, 0.0932], ["Ge", "4i", 0.2584, 0, 0.7122], ["Ge", "4i", 0.3699, 0, 0.5701], ["As", "4i", 0.032, 0, 0.3353], ["P", "4i", 0.3371, 0, 0.3158], ["P", "4i", 0.346, 0, 0.9484]], "relaxed_in": "r²SCAN+rVV10", "starting_structure": "a calculated one, made by putting other elements into a structure from the Materials Project or the Crystallography Open Database and relaxing it with the learned potential PET-OMat"}, "ground_state": {"method": "r²SCAN+rVV10", "program": "dft", "energy_above_hull_meV_per_atom": 1, "magnetic_order": "none"}, "notes_on_the_results": {"notes": ["The undoped crystal's own electrons and holes change the coefficient by 10 μV/K or more up to 10¹⁹ per cm³ at 900 K, and the second set's often at heavier doping and lower temperature too. Those values hang on the gap, and on giving electrons and holes the same relaxation time. r²SCAN usually makes a gap too narrow. HSE06 gives these bands a gap of 1.07 eV.", "The bands have a gap of 0.74 eV, against a gap of 0.75 eV without spin–orbit coupling.", "Within 0.3 eV of their bottom, the conduction bands have minima at a point near k = (0.99, 0.45, −0.5) (2 valleys), at a point near k = (0.93, 0, −0.33) (2 valleys, 0.12 eV higher), at a point near k = (0.5, 0, 0.23) (2 valleys, 0.13 eV higher), at a point near k = (0.2, 0.39, −0.52) (4 valleys, 0.14 eV higher) and further off at other points. Here k is in the reciprocal axes of the conventional cell. Valleys with a barrier of under 15 meV between them count as one. Where two bands cross, the interpolation can make the crossing look like a valley.", "The sums count the calculated bands' states within 1.2 eV of the band edges, with BoltzTraP2's limit on the Fermi function's argument (fd._FD_XMAX) set to 60. For the second set, our script finds the mean squared velocity at each energy in bins of 0.005 meV, on up to eight randomly shifted k-meshes.", "BoltzTraP2 interpolated the bands from 4,334 k-points that symmetry leaves distinct, and misses further points near the edges by about 1 meV. The crystal's lattice planes lie up to 9.2 Å apart, so each k-point near a band edge was put on a line of 16 across the zone, at right angles to those planes. As a check, the sums were repeated with lines of half as many, and with a Fourier series that is smoother from one line to the next, each time with other random shifts. That changes the given tables of Seebeck coefficients and conductivities by 4% or less, with a coefficient's size taken as at least 86 μV/K and at most 500. Any that it changes by over 5%, or doesn't give, is null, as is an axis's coefficient wherever its conductivity is. So is any mass or power factor that rests on one, or itself changes by over 10%, or whose best doping isn't settled.", "The undoped values hang on the gap, and the coefficient above all on the assumption that electrons and holes have the same relaxation time. At 600 and 900 K the two sets disagree even in its sign, so the bands alone don't settle it. At 600 K they hold only for a perfect crystal, since a real one's defects can outnumber so few carriers. At 300 K so few carriers cross the gap that they aren't given.", "The highest power factor is sought among the dopings of 10¹⁷ to 10²¹ per cm³ that give the coefficient the carriers' own sign, and leave the Fermi level within 0.5 eV of the gap. At 900 K it is still rising at one of those limits. At 300 K its coefficient is under 100 μV/K in size, so the carriers' own conduction of heat would leave a poor thermoelectric.", "The remaining notes are on the crystal's structure and ground state.", "At its size, the gap in r²SCAN+rVV10 is typically 20 to 40% too narrow, by our tests, and can be under half the real one."]}, "run_times": {"this_property": ["r²SCAN single point, 2 runs (12 atoms): 6 s (36 k-points) and 15 s (150 k-points) on 4 vCPUs (AMD EPYC).", "r²SCAN single point with band energies, 2 runs (12 atoms, 108 k-points): 9 s (bands at 35 k-points) and 11 s (bands at 138 k-points) on 16 vCPUs (AMD EPYC).", "r²SCAN single point with band energies, 3 runs (12 atoms, 108 k-points): from 12 s (bands at 10 k-points) to 14 s (bands at 24 k-points) on 4 vCPUs (AMD EPYC), summing to 39 s.", "r²SCAN+SOC single point with band energies, 4 runs (12 atoms, 81 k-points): from 19 s (bands at 31 k-points) to 70 s (bands at 259 k-points) on 16 vCPUs (AMD EPYC), summing to 3.0 min.", "r²SCAN+SOC single point with band energies, 16 runs (12 atoms, 81 k-points): from 70 s (bands at 238 k-points) to 5.1 min (bands at 239 k-points) on 16 vCPUs (Intel Xeon), summing to 39 min.", "BoltzTraP2, band interpolation and Boltzmann transport, 2 runs (12 atoms, 9 bands): 77 s (2,184 irreducible k-points) and 4.2 min (4,334 irreducible k-points) on 16 vCPUs.", "BoltzTraP2, band interpolation and Boltzmann transport (12 atoms, 9 bands, 4,334 irreducible k-points): 2.9 min on 4 vCPUs (AMD EPYC).", "BoltzTraP2, band interpolation and search for valleys (12 atoms, 9 bands, 519 irreducible k-points): 16 s on 4 vCPUs (AMD EPYC).", "Together these used 13 vCPU-hours."]}}